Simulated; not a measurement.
{"formula": "Mo2C", "space_group": "Pbcn", "property": "dilute substitutional solute", "of": {"solute": "P"}, "method": {"name": "r²SCAN supercell, relaxed in a fixed cell and corrected for its strain", "program": "dft", "known_error": "In pure non-magnetic metals, plain r²SCAN missed 22 measured heats of solution by 0.13 eV on average and up to 0.5, 32 changes of volume by 0.6 Å³ and up to 3.8, with transition metals' the worst, and 18 bindings with a vacancy by 0.07 eV and up to 0.2, and all three heats at saturation were 0.3 to 0.7 eV too high; no compound was checked."}, "notes": ["One atom of P took the place of one of C or Mo in a supercell of 48 atoms that repeats every 9.3 Å, and the atoms were relaxed in the fixed cell. Each of two unlike sites was calculated.", "No site between the atoms was calculated. Each relaxation kept its starting symmetry, so a lower form with less would have been missed. Zero-point motion and the entropy of vibrations are left out."], "caution": "Some of these results are doubtful; see the notes after them.", "values": {"replaces": "C", "heat_of_solution_from_its_element_eV": 1.11, "chemical_potential_of_the_replaced_atom_for_that_heat_from_its_element_eV": -0.4, "heat_of_solution_at_saturation_eV": 2.53, "change_of_volume_Å3_per_solute_atom": 10.3}, "structure": {"cell": {"a": 4.721, "b": 6.053, "c": 5.211}, "sites": [["Mo", "8d", 0.2456, 0.1223, 0.0797], ["C", "4c", 0, 0.3778, 0.25]], "relaxed_in": "r²SCAN", "starting_structure": "a calculated one from the Materials Project"}, "ground_state": {"method": "r²SCAN", "program": "dft", "energy_above_hull_meV_per_atom": 0, "magnetic_order": "none"}, "notes_on_the_results": {"notes": ["Its heat of solution on C is 1.11 eV, counted from black P (space group Cmce; measured enthalpies usually start from red P or else from white P, which lies higher). That is for the growth of the host that favours the solute most, with a chemical potential, counted from the element at 0 K, of −0.40 eV for C, in equilibrium with elemental Mo. It would be 2.94 eV on Mo, in the growth that favours each. So those differences aren't site preferences. In a growth in which the host is poorest in C, the P prefers the site of C to that of Mo by 1.91 eV. In a growth in which the host is poorest in Mo, the P prefers the site of C to that of Mo by 1.67 eV. At saturation the heat on C is 2.53 eV, with chemical potentials, counted from the elements at 0 K, of −1.42 eV for P and −0.40 eV for C, in equilibrium with elemental Mo and solid MoP from the Materials Project. The higher that is, the less dissolves.", "Relaxing moves the nearest atoms: 6 Mo by 0.16 Å outwards on average. By the cell's stress and the host's bulk modulus, each atom of P would swell the crystal by 10.3 Å³, or 83% of a mean atom's volume. For the fixed cell's strain, 0.11 eV has been taken off its energy there. For so large a misfit, larger cells changed the heats by up to 0.2 eV in our tests. No moment was put on the solute."]}, "run_times": {"this_property": ["Choice of a supercell: 1 s on 16 vCPUs (Intel Xeon).", "r²SCAN single point, 2 runs: 49 s (12 atoms, 1,024 k-points) and 2.9 min (48 atoms, 3×3×3 k-mesh, spin-polarised) on 4 vCPUs (Intel Xeon).", "r²SCAN single point, 4 runs: from 7 s (12 atoms, 1,024 k-points) to 2.7 min (48 atoms, 256 k-points) on 16 vCPUs (AMD EPYC), summing to 3.7 min.", "r²SCAN single point (48 atoms, 256 k-points): 7 s on one H100 GPU.", "r²SCAN relaxation in a fixed cell, 4 runs (48 atoms, 3×3×3 k-mesh): from 30 s (4 steps) to 2.9 min (12 steps) on 16 vCPUs, summing to 5.4 min.", "Together these used 2.7 vCPU-hours and 7 s of an H100.", "Its runs, timed or not, include those on the perfect crystal, but not any shared ones behind its elements' energies and its competing phases."]}}